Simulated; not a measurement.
{"formula": "KMn(HSO4)(SO4)·2H2O", "space_group": "P1", "property": "refractive index and optical absorption", "method": {"name": "r²SCAN+U by independent particles, moved to HSE06's gap, without excitons, local fields, phonons or spin–orbit coupling", "program": "dft", "known_error": "We have no test on magnets, and in our tests on 54 other crystals with direct gaps over 1.2 eV, it missed the refractive index measured below the gap by 3% on average."}, "notes": ["In a magnet one shift for all transitions is crude, and those within an ion's own shell, which colour many such crystals, are missing.", "The onsets share the error of HSE06's gap. We have no test on such salts of divalent manganese, and in our tests on ten ionic halides without moments, to which it gave 4 to 6 eV, HSE06 was 1.1 to 2.6 eV narrower than the measured band gap.", "The remaining notes are on the crystal's structure and ground state.", "In our tests on oxides of divalent Mn or Ni, the gap in r²SCAN with a U was mostly too narrow, by up to 1.8 eV.", "r²SCAN+U can choose the wrong magnetic order, or give one to a crystal that really has none."], "caution": "The crystal's structure or ground state is in some doubt; see the notes after the results.", "values": {"refractive_index_at_long_wavelengths": 1.54, "electronic_permittivity": 2.38, "refractive_index_at_589_nm": 1.55, "refractive_index_at_589_nm_by_polarisation": {"at 45° from c": 1.54, "at 41° from a": 1.56, "at 42° from b": 1.57}, "birefringence_at_long_wavelengths": 0.027, "birefringence_at_589_nm": 0.027, "abbe_number": 79, "onset_of_direct_absorption_at_1_per_μm_eV": 7.62, "onset_above_band_gap_eV": 1.87, "onset_of_direct_absorption_at_10_per_μm_eV": 7.95, "direct_absorption_at_589_nm_per_μm": 0, "efficiency_of_an_ideal_solar_cell_0.5_μm_thick_by_direct_absorption_percent": 0.0}, "structure": {"cell": {"a": 4.677, "b": 5.859, "c": 8.265, "alpha": 103.19, "beta": 98.89, "gamma": 96.99}, "sites": [["K", "1a", 0.0295, 0.0015, -0.0044], ["Mn", "1a", 0.999, 0.0025, 0.508], ["H", "1a", 0.0525, 0.6509, 0.6802], ["H", "1a", 0.3633, 0.7015, 0.6342], ["H", "1a", 0.4886, 0.5287, 0.0168], ["H", "1a", 0.6192, 0.2829, 0.3918], ["H", "1a", 0.912, 0.3404, 0.3285], ["S", "1a", 0.3725, 0.6756, 0.2589], ["S", "1a", 0.6113, 0.3175, 0.7524], ["O", "1a", 0.1894, 0.7702, 0.6519], ["O", "1a", 0.2021, 0.8701, 0.2913], ["O", "1a", 0.1984, 0.4409, 0.2259], ["O", "1a", 0.3696, 0.2837, 0.6049], ["O", "1a", 0.4825, 0.6966, 0.0942], ["O", "1a", 0.492, 0.2989, 0.9067], ["O", "1a", 0.6277, 0.7089, 0.3949], ["O", "1a", 0.7868, 0.554, 0.7822], ["O", "1a", 0.7906, 0.1262, 0.7167], ["O", "1a", 0.7848, 0.2155, 0.3558]], "relaxed_in": "r²SCAN+U (U = 1.7 eV on Mn)", "starting_structure": "a calculated one from the Materials Project"}, "ground_state": {"method": "r²SCAN+U", "program": "dft", "energy_above_hull_meV_per_atom": 3, "magnetic_order": "ferromagnetic", "kind_of_order_is_decided_in_this_method": false}, "notes_on_the_results": {"notes": ["Every transition is moved up by 1.11 eV, which makes the least direct gap 5.82 eV, as in HSE06. The band gap in HSE06 is 5.76 eV, and without phonons nothing is absorbed between the two.", "The transition across r²SCAN+U's least direct gap, at Γ, is forbidden or nearly so: its Kane energy 2|p|²/m is under 0.01 eV. The first transition at that point whose mean Kane energy is 1 eV or more lies 2.60 eV higher.", "Direct absorption that is under 1 per μm, but can still matter in a thick piece, begins at the least direct gap of 5.82 eV.", "Some polarisation reaches 1 per μm at 7.35 eV, and at 7.74 eV all of them do, a spread of 0.39 eV. The first polarisation lies at 41° from a and the last at 22° from c, 72° apart.", "Up to 13 eV, the mean ε₂, smoothed by 0.1 eV, has a peak of 3.0 at 11.4 eV.", "The remaining notes are on the crystal's structure and ground state.", "The magnetic order is undecided, since the lowest states are too close to rank with confidence.", "The gap depends on the order: in r²SCAN+U and on the same k-points, another state, with opposed spins and no net moment, has a gap that is 0.16 eV wider."]}, "run_times": {"this_property": ["HSE06 single point with band energies (19 atoms, 24 k-points, bands at 4 k-points, spin-polarised): 29 s on 16 vCPUs (Intel Xeon).", "r²SCAN+U single point with independent-particle optics (19 atoms, 192 k-points, 109 bands, k·p interpolation between the k-points, spin-polarised): 2.6 min on 16 vCPUs (Intel Xeon).", "r²SCAN+U single point with independent-particle optics (19 atoms, 192 k-points, 1 k-point for the optics, 39 empty bands, spin-polarised): 1.7 min on 16 vCPUs (Intel Xeon).", "Together these used 77 vCPU-minutes."]}}